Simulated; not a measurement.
{"formula": "GeS2", "space_group": "P2_1/c", "property": "relaxed structure and ground state", "method": {"name": "PBEsol", "program": "dft", "in_general": "The crystal is relaxed with density functional theory in a plane-wave PAW code, using PBEsol, a GGA functional, with spin. DFT starts from a learned potential's guess (PET-MAD or PET-OMat) where that lies near the starting structure, and from the starting structure too where the guess goes far. A few collinear magnetic orders are tried wherever a moment survives, and the relaxation keeps the starting symmetry unless such an order lowers it. All this is at 0 K, for perfectly ordered crystals, without zero-point energy, spin–orbit coupling, a Hubbard U or long-range dispersion forces."}, "values": {"volume_Å3_per_atom": 26.94, "density_g_per_cm3": 2.81, "formation_energy_eV_per_atom": -0.334, "band_gap_eV": 2.22, "least_direct_gap_eV": 2.22, "magnetic_order": "none"}, "structure": {"cell": {"a": 6.738, "b": 16.217, "c": 11.837, "beta": 90.97}, "sites": [["Ge", "4e", 0.166, 0.1579, 0.2844], ["Ge", "4e", 0.158, 0.6881, 0.7728], ["Ge", "4e", 0.3434, 0.1501, 0.7265], ["Ge", "4e", 0.3321, 0.4985, 0.7094], ["S", "4e", 0.0913, 0.1717, 0.6065], ["S", "4e", 0.1582, 0.6844, 0.2034], ["S", "4e", 0.1544, 0.6005, 0.6285], ["S", "4e", 0.2247, 0.0409, 0.3792], ["S", "4e", 0.2714, 0.118, 0.1145], ["S", "4e", 0.3468, 0.2416, 0.8661], ["S", "4e", 0.3434, 0.0246, 0.803], ["S", "4e", 0.4068, 0.6634, 0.8939]], "relaxed_in": "PBEsol", "starting_structure": "a measured one from the Crystallography Open Database", "before_relaxation": {"space_group": "P2_1/c", "cell": {"a": 6.72, "b": 16.101, "c": 11.436, "beta": 90.88}, "sites": [["Ge", "4e", 0.157, 0.1531, 0.2787], ["Ge", "4e", 0.1734, 0.6927, 0.7777], ["Ge", "4e", 0.3286, 0.1514, 0.7202], ["Ge", "4e", 0.3396, 0.5026, 0.7057], ["S", "4e", 0.0728, 0.1681, 0.6], ["S", "4e", 0.1687, 0.6773, 0.2141], ["S", "4e", 0.1767, 0.6091, 0.6236], ["S", "4e", 0.221, 0.037, 0.3774], ["S", "4e", 0.2708, 0.1126, 0.1067], ["S", "4e", 0.3274, 0.2436, 0.8631], ["S", "4e", 0.3339, 0.0255, 0.7989], ["S", "4e", 0.4211, 0.6684, 0.902]]}}, "measured": ["Measured at an unlisted temperature: a = 6.720 Å, b = 16.101 Å, c = 11.436 Å and β = 90.88° (Dittmar and Schäfer, Acta Crystallographica B 31, 2060, 1975; COD 2106673). The relaxed volume is 4.5% larger. In the measured cell, the relaxed fractional coordinates put every atom within 0.22 Å of its measured place."], "notes_on_the_results": {"notes": ["Relaxed GeS₂: space group P2_1/c, 48 atoms in the primitive cell, 26.94 Å³ per atom, 2.81 g/cm³", "Neighbours: Ge1, Ge2, Ge3 and Ge4 have 4 S at 2.22 to 2.25 Å [GeS₄ tetrahedron, angles 98 to 116°]. S1, S2, S3, S4, S5, S6, S7 and S8 have 2 Ge at 2.22 to 2.25 Å (81 to 101° apart). The shortest Ge–Ge distance is 2.92 Å.", "The strongest bonds, judged by their lengths, form layers, and the shortest contact between those is S–S at 3.55 Å.", "DFT ends in this structure both from the starting structure and from a learned potential's guess.", "Formation energy: −0.334 eV per atom, from Ge (space group Fd-3m) and orthorhombic S₈ (space group Fddd).", "Magnetism: no moments survive from a start with parallel spins.", "Band gap (PBEsol): 2.22 eV, direct, at Γ. The valence bands are as high at the zone-boundary point k = (0, 0, 0.5), to within 0.01 eV. Here k is in the reciprocal axes of the conventional cell."]}, "run_times": {"this_calculation": ["The learned potential PET-MAD, first guess at the structure, which DFT may not use (48 atoms): 14 s on 4 vCPUs (Intel Xeon).", "PBEsol single point, 2 runs (48 atoms, 8 k-points, spin-polarised): 14 to 20 s each on 16 vCPUs (AMD EPYC).", "PBEsol relaxation, 3 runs (48 atoms): from 17 s (6 k-points, 7 steps) to 36 s (8 k-points, 10 steps) on 16 vCPUs (AMD EPYC), summing to 79 s.", "PBEsol single point with band energies, 2 runs (48 atoms, 8 k-points): 24 s (bands at 28 k-points) and 24 s (bands at 10 k-points) on 16 vCPUs (AMD EPYC).", "Together these used 44 vCPU-minutes."]}}